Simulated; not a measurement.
{"series": "Mo(110) | 3 atomic planes of Ta-terminated rock-salt TaN(111) | another conductor", "what_changes": "that conductor, and with it the match of the lattices", "about": "These values are gathered from the members' own records, and the series may have further members that aren't given here. A pair of members is compared in the methods that have both. The methods disagree on it if two put it in opposite orders, each by more than any stated margin, and it's otherwise too close to tell if one is within that margin. Signs are counted likewise. A percentage is null where the mean size is within the margin. Agreement between methods doesn't show that they're right.", "quantities": [{"quantity": "the specific resistance at 300 K, in fΩ m²", "methods_and_checks": ["Landauer transmission at zero bias between perfect leads, by plane-wave DFT, with every method on one structure. The value is 1/G − (1/G₁ + 1/G₂)/2, where G₁ and G₂ are the ballistic conductances of the two leads alone. This method missed its lab check. On sharp joins of 27 pairs of elemental metals, the main method differed from the resistances measured in cold, mostly sputtered multilayers by a factor of 1.8 on average, with 16 too high, and several off by over threefold. A magnet counted by a quarter of the sum of its two spins' resistances. Without the 4 pairs that mix most in those samples the mean factor was 1.6. Where two pairs' measurements differ by over 75%, it ordered them rightly 83% of the time. Through a layer of h-BN it was many orders of magnitude under the one measurement, whose transferred sheet may not have been in clean contact. We found no usable measurement for a conducting liner, a residue or a compound's join."], "members": [{"member": "Cu(111)", "note": "10:9:12 cells of Mo:TaN:Cu, with their closest rows of metal atoms 0° and 29° apart and strains of up to 3.8%. Other forms, in r²SCAN: 2.13 (0.02 J/m² higher). These values are for the TaN's ideal Ta face. The lowest form that we found with N moved out from beneath such a face (1 N at the lower face, where each plane has 9 sites) is 0.02 J/m² lower in r²SCAN (0.3% of that interface's work). Its resistance in fΩ m² is 1.82 in r²SCAN, 1.75 in PBEsol and 1.87 in LAK.", "r²SCAN": 2.17, "PBEsol": 2.03, "LAK": 2.26}, {"member": "C54 TiSi2(001)", "note": "6:14:16 cells of TiSi2:TaN:Mo, with their closest rows of metal or Si atoms 18° and 0° apart and strains of up to 2.5%. These values are for the TaN's ideal Ta face. The lowest form that we found with N moved out from beneath such a face (1 N at the upper face, where each plane has 14 sites) is 0.05 J/m² lower in r²SCAN (0.8% of that interface's work). Its resistance in fΩ m² is 2.57 in r²SCAN, 2.47 in PBEsol and 2.63 in LAK.", "r²SCAN": 2.61, "PBEsol": 2.53, "LAK": 2.67}, {"member": "Mo(110)", "note": "6:5:6 cells of Mo:TaN:Mo, with their closest rows of metal atoms 19° apart and strains of up to 0.9%. Other forms, in r²SCAN: 1.58 (0.01 J/m² higher). These values are for the TaN's ideal Ta face. The lowest form that we found with N moved out from beneath such a face (1 N at the lower face, where each plane has 5 sites) is 0.16 J/m² lower in r²SCAN (3% of that interface's work). Its resistance in fΩ m² is 1.63 in r²SCAN, 1.54 in PBEsol and 1.74 in LAK.", "r²SCAN": 1.65, "PBEsol": 1.57, "LAK": 1.73}, {"member": "NiAl(110)", "note": "6:5:4 cells of Mo:TaN:NiAl, with their closest rows of metal atoms 19° and 25° apart and strains of up to 3.6%. These values are for the TaN's ideal Ta face. The lowest form that we found with N moved out from beneath such a face (1 N at the lower face, where each plane has 5 sites) is 0.08 J/m² lower in r²SCAN (1.6% of that interface's work). Its resistance in fΩ m² is 2.18 in r²SCAN, 2.06 in PBEsol and 2.31 in LAK.", "r²SCAN": 2.08, "PBEsol": 2.0, "LAK": 2.18}, {"member": "Ru(0001)", "note": "10:9:12 cells of Mo:TaN:Ru, with their closest rows of metal atoms 0° and 29° apart and strains of up to 2.5%. These values are for the TaN's ideal Ta face. The lowest form that we found with N moved out from beneath such a face (1 N at the lower face, where each plane has 9 sites) is 0.04 J/m² higher in r²SCAN (0.7% of that interface's work).", "r²SCAN": 1.68, "PBEsol": 1.62, "LAK": 1.75}, {"member": "W(110)", "note": "6:5:6 cells of Mo:TaN:W, with their closest rows of metal atoms 19° apart and strains of up to 1.1%. Other forms, in r²SCAN: 2.34 (0.01 J/m² higher). These values are for the TaN's ideal Ta face. The lowest form that we found with N moved out from beneath such a face (1 N at the lower face, where each plane has 5 sites) is 0.16 J/m² lower in r²SCAN (3% of that interface's work). Its resistance in fΩ m² is 2.13 in r²SCAN, 1.98 in PBEsol and 2.36 in LAK.", "r²SCAN": 2.1, "PBEsol": 1.94, "LAK": 2.36, "PBEsol+SOC": 2.12}], "agreement": {"margin": 0.02, "all methods": {"on_each_member's_sign": {"agree": 6, "disagree": 0}, "on_each_pair's_order": {"agree": 12, "disagree": 2, "too_close_to_tell": 1}}, "PBEsol against r²SCAN": {"on_each_member's_sign": {"agree": 6, "disagree": 0}, "on_each_pair's_order": {"agree": 14, "disagree": 0, "too_close_to_tell": 1}, "mean_difference": -0.1, "mean_absolute_difference_as_percent_of_the_mean_size": 4.9, "mean_absolute_difference_in_changes_between_members_as_percent_of_their_mean_size": 10.8}, "LAK against r²SCAN": {"on_each_member's_sign": {"agree": 6, "disagree": 0}, "on_each_pair's_order": {"agree": 12, "disagree": 1, "too_close_to_tell": 2}, "mean_difference": 0.11, "mean_absolute_difference_as_percent_of_the_mean_size": 5.4, "mean_absolute_difference_in_changes_between_members_as_percent_of_their_mean_size": 17.5}}}, {"quantity": "the work of adhesion (the least, where several interfaces were parted), in J/m²", "methods_and_checks": ["Plane-wave DFT, at 0 K, with the other methods as single points. Works of adhesion missed our lab check, on 12 similar pairs, nearly all with Cu. Clean cells at 0 K differed from the measurements, most of which were made hot, by 99% of their size on average (10 too high)."], "members": [{"member": "Cu(111)", "note": "10:9:12 cells of Mo:TaN:Cu, with their closest rows of metal atoms 0° and 29° apart and strains of up to 3.8%. These values are for the TaN's ideal Ta face. The lowest form that we found with N moved out from beneath such a face (1 N at the lower face, where each plane has 9 sites) is 0.02 J/m² lower in r²SCAN (0.3% of that interface's work). Parting that form where it has such N takes 5.59 J/m² in r²SCAN, counted to bare TaN that keeps the moved N, and not to the ideal bare face, which mostly lies higher.", "r²SCAN": 3.96, "PBEsol": 4.16, "RPBE": 3.2}, {"member": "C54 TiSi2(001)", "note": "6:14:16 cells of TiSi2:TaN:Mo, with their closest rows of metal or Si atoms 18° and 0° apart and strains of up to 2.5%. These values are for the TaN's ideal Ta face. The lowest form that we found with N moved out from beneath such a face (1 N at the upper face, where each plane has 14 sites) is 0.05 J/m² lower in r²SCAN (0.8% of that interface's work). Parting that form where it has such N takes 5.65 J/m² in r²SCAN, counted to bare TaN that keeps the moved N, and not to the ideal bare face, which mostly lies higher.", "r²SCAN": 4.42, "PBEsol": 4.57, "RPBE": 3.82}, {"member": "Mo(110)", "note": "6:5:6 cells of Mo:TaN:Mo, with their closest rows of metal atoms 19° apart and strains of up to 0.9%. These values are for the TaN's ideal Ta face. The lowest form that we found with N moved out from beneath such a face (1 N at the lower face, where each plane has 5 sites) is 0.16 J/m² lower in r²SCAN (3% of that interface's work). Parting that form where it has such N takes 4.74 J/m² in r²SCAN, counted to bare TaN that keeps the moved N, and not to the ideal bare face, which mostly lies higher.", "r²SCAN": 5.18, "PBEsol": 5.36, "RPBE": 4.54}, {"member": "NiAl(110)", "note": "6:5:4 cells of Mo:TaN:NiAl, with their closest rows of metal atoms 19° and 25° apart and strains of up to 3.6%. These values are for the TaN's ideal Ta face. The lowest form that we found with N moved out from beneath such a face (1 N at the lower face, where each plane has 5 sites) is 0.08 J/m² lower in r²SCAN (1.6% of that interface's work). Parting that form where it has such N takes 4.58 J/m² in r²SCAN, counted to bare TaN that keeps the moved N, and not to the ideal bare face, which mostly lies higher.", "r²SCAN": 4.0, "PBEsol": 4.1, "RPBE": 3.39}, {"member": "Ru(0001)", "note": "10:9:12 cells of Mo:TaN:Ru, with their closest rows of metal atoms 0° and 29° apart and strains of up to 2.5%. These values are for the TaN's ideal Ta face. The lowest form that we found with N moved out from beneath such a face (1 N at the lower face, where each plane has 9 sites) is 0.04 J/m² higher in r²SCAN (0.7% of that interface's work).", "r²SCAN": 5.81, "PBEsol": 5.97, "RPBE": 5.01}, {"member": "W(110)", "note": "6:5:6 cells of Mo:TaN:W, with their closest rows of metal atoms 19° apart and strains of up to 1.1%. These values are for the TaN's ideal Ta face. The lowest form that we found with N moved out from beneath such a face (1 N at the lower face, where each plane has 5 sites) is 0.16 J/m² lower in r²SCAN (3% of that interface's work). Parting that form where it has such N takes 4.75 J/m² in r²SCAN, counted to bare TaN that keeps the moved N, and not to the ideal bare face, which mostly lies higher.", "r²SCAN": 5.19, "PBEsol": 5.35, "RPBE": 4.53}], "agreement": {"margin": 0.05, "all methods": {"on_each_member's_sign": {"agree": 6, "disagree": 0}, "on_each_pair's_order": {"agree": 13, "disagree": 1, "too_close_to_tell": 1}}, "PBEsol against r²SCAN": {"on_each_member's_sign": {"agree": 6, "disagree": 0}, "on_each_pair's_order": {"agree": 13, "disagree": 0, "too_close_to_tell": 2}, "mean_difference": 0.158, "mean_absolute_difference_as_percent_of_the_mean_size": 3.3, "mean_absolute_difference_in_changes_between_members_as_percent_of_their_mean_size": 4.3}, "RPBE against r²SCAN": {"on_each_member's_sign": {"agree": 6, "disagree": 0}, "on_each_pair's_order": {"agree": 13, "disagree": 0, "too_close_to_tell": 2}, "mean_difference": -0.678, "mean_absolute_difference_as_percent_of_the_mean_size": 14.3, "mean_absolute_difference_in_changes_between_members_as_percent_of_their_mean_size": 10.8}}}]}